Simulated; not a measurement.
{"formula": "LiMg", "space_group": "Pm-3m", "property": "Bader charges", "method": {"name": "r²SCAN, with Bader's analysis of the density", "program": "our DFT code", "known_error": "In our tests on over 100 crystals, our DFT code's and VASP's mean charges of an element differed by 0.01 e in the median, and by about 0.3 e at most, in perchlorates, where our DFT code's match a calculation with all the electrons."}, "notes": ["A Bader charge is not an oxidation state: in a salt it's usually smaller, and in an alloy it also counts how the atoms share the space.", "Our own script averages the atoms' charges, and gives any maximum of the density on a bond between two like atoms of a non-metal or metalloid to those atoms.", "Electrons between the atoms, as in an electride, count as an atom's unless the density has a maximum there."], "structure": {"cell": {"a": 3.431}, "sites": [["Li", "1a", 0, 0, 0], ["Mg", "1b", 0.5, 0.5, 0.5]], "relaxed_in": "r²SCAN", "starting_structure": "a calculated one from the Alexandria database"}, "values": {"mean_charges_e": {"Li": 0.83, "Mg": -0.83}, "mean_basin_volumes_Å3": {"Li": 4.1, "Mg": 36.3}}, "ground_state": {"method": "r²SCAN", "program": "our DFT code", "energy_above_hull_meV_per_atom": 0, "magnetic_order": "none"}, "run_times": {"this_property": ["Our DFT code, r²SCAN single point with Bader charges (2 atoms, 5,324 k-points): 3 s on 4 vCPUs (Intel Xeon)."]}}